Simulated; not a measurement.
{"series": "SiH3N(CH3)2* → SiH2N(CH3)2* + H* on NiSi₂(111)", "what_changes": "the layer that covers the face", "about": "These values are gathered from the members' own records, and the series may have further members that aren't given here. A pair of members is compared in the methods that have both. The methods disagree on it if two put it in opposite orders, each by more than any stated margin, and it's otherwise too close to tell if one is within that margin. Signs are counted likewise. A percentage is null where the mean size is within the margin. Agreement between methods doesn't show that they're right.", "quantities": [{"quantity": "the top above the free molecule, in eV", "methods_and_checks": ["Plane-wave PAW DFT. rev-vdW-DF2 made the structures and vibrations, from starts that learned potentials proposed, and r²SCAN+rVV10, optB88-vdW and RPBE are single points on those structures. optB88-vdW is close kin to rev-vdW-DF2, so their agreement shows little. RPBE has no dispersion, so it binds large fragments too weakly, to the slab and to each other. A star marks what is adsorbed. Energies are electronic, with no zero-point energy unless they say so. PET-MAD ran with D3 dispersion. A covered cell keeps its whole layer, and no barrier to getting through that is counted. Against 15 barriers of small molecules on Ru, Rh, Ir and NiAl, derived from measurements (three are those of functionals that match molecular beams, one of them RPBE), the mean absolute error was 0.41 eV (46% of the mean size) in rev-vdW-DF2, 0.50 (55%) in r²SCAN+rVV10, 0.35 (39%) in optB88-vdW and 0.16 (18%) in RPBE. On average rev-vdW-DF2 put the 7 from the gas 0.56 eV (77%) too low, the 5 splittings on the surface 0.29 eV (31%) too low and the 3 recombinations 0.28 eV (22%) too high. In rev-vdW-DF2, 29 differences between them of over 0.2 eV (0.87 on average) were 58% off, and 86% had the right sign. So rev-vdW-DF2 missed our pass mark (0.2 eV and 25%, with differences under 50% off and 85% right in sign). RPBE met it. Trends between faces are barely tested. No measured case had a halogen, a precursor or a large ligand, or was on Mo or a silicide. That check is of clean faces. Among spectators only two values were checked, water's binding among O on Ru and CO's barrier to burning among O on Rh (with 0.44 of a layer, against the measured 0.5), and the mean absolute error was 0.18 eV (20% of the mean size) in rev-vdW-DF2, 0.33 (37%) in r²SCAN+rVV10, 0.18 (21%) in optB88-vdW and 0.27 (30%) in RPBE. These are too few for a pass."], "members": [{"member": "none", "rev-vdW-DF2": -0.65, "r²SCAN+rVV10": -0.77, "optB88-vdW": -0.64, "RPBE": 0.48}, {"member": "PF3*, 2 in the cell, or 1.7 a nm²", "note": "Its own record lists doubts.", "r²SCAN+rVV10": -0.87, "optB88-vdW": -0.81, "RPBE": 0.42}, {"member": "N(CH3)2*, 4 in the cell, or 3.5 a nm²", "rev-vdW-DF2": 0.37, "r²SCAN+rVV10": 0.34, "optB88-vdW": 0.26, "RPBE": 1.82}, {"member": "CO*, 9 in the cell, or 7.8 a nm²", "note": "Its own record lists doubts. ", "r²SCAN+rVV10": 0.16, "optB88-vdW": 0.02, "RPBE": 1.59}, {"member": "Cl*, 10 in the cell, or 8.7 a nm²", "note": "Its own record lists doubts. ", "rev-vdW-DF2": 0.95, "r²SCAN+rVV10": 1.0, "optB88-vdW": 0.92, "RPBE": 2.5}, {"member": "Ni*, 18 in the cell, or 15.6 a nm²", "r²SCAN+rVV10": -2.31, "optB88-vdW": -1.6, "RPBE": -0.54}, {"member": "Si*, 18 in the cell, or 15.6 a nm²", "note": "Its own record lists doubts. ", "r²SCAN+rVV10": -0.05, "optB88-vdW": -0.21, "RPBE": 1.04}]}]}